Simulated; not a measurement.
{"title": "Ligand's decomposition on a metal, on bare Ru(0001): first OMe is adsorbed alone; and in this step it breaks at its C–H bond", "sort": "ligand's decomposition on a metal", "process": "Steps of this sort occur in chemical vapour and atomic layer deposition. These molecules and this surface are one of many combinations that were calculated for comparison, and need not be a working process.", "equation": "OMe* → H₂C=O* + H*", "notation": "A star marks what is bound to the surface.", "surface": "bare Ru(0001), carrying the product of MeOH → OMe* + H", "molecules": ["MeOH, methanol"], "series": [{"series": "on several surfaces: first OMe is adsorbed alone; and in this step it breaks at its C–H bond", "what_changes": "the surface", "here": "bare Ru(0001)"}, {"series": "on bare Ru(0001): first L is adsorbed alone; and in this step it breaks at its C–H bond", "what_changes": "the ligand L", "here": "OMe"}], "method": {"slab": "The slab was cut from the bulk crystal, with 4 atomic layers. The lowest 2 are held at the bulk's places. The cell has r²SCAN+rVV10's own lattice constants. For this record DFT relaxed all but the 32 held atoms of the slab's 69 (Ru₆₄CH₃O), in a periodic cell of 10.79 by 10.79 Å at 120° (1.01 nm²) that is 22.5 Å high.", "dft": "Plane-wave PAW DFT in our DFT code, with a cutoff of 540 eV (around which the plane waves fade out), a 3×3 mesh of k-points shifted from Γ by 0.5 and 0.5 of a step, Gaussian smearing of 0.2 eV and a dipole correction. Structures were converged on r²SCAN+rVV10's own forces, to 0.03 eV/Å unless a doubt says otherwise, by our optimiser, in which a learned potential only chooses the next point. Each energy is then a single point with a search for lower electronic states, magnetic ones included. The values in rev-vdW-DF2 and RPBE are such single points on r²SCAN+rVV10's structures, and not those methods' own minima or saddles. RPBE has no dispersion term, so can put a state that dispersion binds, as it does a large adsorbed molecule, far too high.", "search": "Paths were searched with the potential PET-MAD (PET-MAD-S 1.6, learned from r²SCAN without spin), with D3(BJ) added. From 9 choices of reacting atoms it relaxed 194 poses with the bonds half made, tried to climb from 6 of them to saddles, and drove the bonds from 20 other starts, and found 20 paths, repeats included. The choices were of these sorts: with the ligand's H brought to a Ru atom bonded to one O and nine Ru; with the ligand's H brought to a Ru atom bonded to nine Ru. A second learned potential made 126 further searches for saddles. 6 of the lowest paths were then tried in DFT. The record gives one that runs downhill from the gas if there is one, and otherwise the lowest, preferring those without side reactions. Each saddle has a negative curvature in DFT, and was followed down on both sides. A lower path, or another reaction altogether, may exist.", "zero_point_terms": "They are harmonic, from the vibrations of 8 atoms at and around the reacting bonds, with all the others held. Each is for r²SCAN+rVV10's own states, and needn't suit a method whose value is between others.", "warnings": "The optimiser's points go through the program's interface for dynamics, which can warn of a trajectory's energy whenever the search jumps to an unrelated structure. A real change of electronic state at a given structure shows against its single point, and is then listed as a doubt."}, "known_errors": ["This sort of step passed our check against measurements. Against 3 measured barriers to breaking a C–H bond of an alkyl or of formate, on Cu and Al, with zero-point terms added, r²SCAN+rVV10 was off by 0.17 eV on average (16% of their mean size), and too low in each. On the same structures the error was 0.20 eV (19%) in rev-vdW-DF2, 0.23 eV (22%) in RPBE. Of 2 differences over 0.3 eV between those cases, r²SCAN+rVV10 had the right sign in 2, and was off by 0.21 eV (30%) on average. One reference rests on a desorption peak with an assumed prefactor, and no other bond or metal was checked.", "In 97 random steps of this kind, searched with one potential, a second search with twice the tries found a path more than 0.1 eV lower, or one with no barrier, in 16, where barriers averaged 0.9 eV. Three slower ones hadn't ended, and neither search can find a mechanism that wasn't among its routes.", "On our structures, mostly of non-metals, VASP's single points repeated 133 of r²SCAN+rVV10's barriers to 0.008 eV on average (1% of their mean size), and 159 reaction energies to 0.012 eV (1%). A finer k-mesh moved such values by under 0.01 eV on average (under 1%), and by 0.17 eV at most.", "Energies are electronic ones, extrapolated to no smearing, with no zero-point, thermal or entropy terms and no spin–orbit coupling. They hold for this slab and coverage, and the slab's size wasn't varied for this case."], "reacting_bonds": {"site_and_mechanism": "with the ligand's H brought to a Ru atom bonded to one O and nine Ru", "bonds_to_break": ["C65–H69"], "pairs_that_the_search_drew_together": ["H69–Ru54"], "bonds_free_to_break_or_stay": ["O66–Ru50", "O66–Ru54", "O66–Ru55"]}, "outcome": "One saddle was found on the path.", "values": [{"quantity": "barrier", "definition": "The energy of the saddle less that of the surface before the step.", "eV": {"r²SCAN+rVV10": 0.71, "rev-vdW-DF2": 0.72, "RPBE": 0.82}, "agreement": "The slab's 2 methods with dispersion span 0.01 eV, or 1% of r²SCAN+rVV10's value.", "zero_point_term_to_add_eV": {"r²SCAN+rVV10": -0.17}}, {"quantity": "reverse barrier", "definition": "The energy of the saddle less that of the path's end.", "eV": {"r²SCAN+rVV10": 0.75, "rev-vdW-DF2": 0.71, "RPBE": 0.66}, "agreement": "The slab's 2 methods with dispersion span 0.04 eV, or 5% of r²SCAN+rVV10's value.", "zero_point_term_to_add_eV": {"r²SCAN+rVV10": -0.01}}, {"quantity": "reaction energy", "definition": "The energy of the path's end less that of the surface before the step. It's negative where the step releases energy. The product is the minimum in which this path ends, and may not be the lowest.", "eV": {"r²SCAN+rVV10": -0.04, "rev-vdW-DF2": 0.0, "RPBE": 0.15}, "agreement": "The slab's 2 methods with dispersion span 0.04 eV. RPBE, without dispersion, has the opposite sign to r²SCAN+rVV10.", "zero_point_term_to_add_eV": {"r²SCAN+rVV10": -0.16}}], "rate_constants": {"about": "log₁₀ of rates in s⁻¹ over one saddle at one site, by harmonic transition-state theory. Each takes its method's energies, and r²SCAN+rVV10's quantum vibrations of the atoms that the zero-point terms cover, with those under 50 cm⁻¹ raised to that. The spread is that of the methods with dispersion. It isn't the whole error, since tunnelling, other paths, anharmonic motion and the other atoms' entropy are left out. None is given where a barrier is too low for the theory, or from a molecule that the method binds by under 3kT. They haven't been checked against measurements, and aren't rates of growth or etching.", "tables": [{"of": "From the surface before the step over the saddle.", "rates": [{"celsius": 100, "log10_per_second": {"r²SCAN+rVV10": 5.1, "rev-vdW-DF2": 5.0, "RPBE": 3.6}, "spread_in_decades": 0.1}, {"celsius": 200, "log10_per_second": {"r²SCAN+rVV10": 6.7, "rev-vdW-DF2": 6.6, "RPBE": 5.5}, "spread_in_decades": 0.1}, {"celsius": 300, "log10_per_second": {"r²SCAN+rVV10": 7.8, "rev-vdW-DF2": 7.7, "RPBE": 6.8}, "spread_in_decades": 0.1}, {"celsius": 400, "log10_per_second": {"r²SCAN+rVV10": 8.5, "rev-vdW-DF2": 8.5, "RPBE": 7.7}, "spread_in_decades": 0.0}]}, {"of": "Backwards from the path's end over the saddle.", "rates": [{"celsius": 100, "log10_per_second": {"r²SCAN+rVV10": 3.1, "rev-vdW-DF2": 3.6, "RPBE": 4.2}, "spread_in_decades": 0.5}, {"celsius": 200, "log10_per_second": {"r²SCAN+rVV10": 5.4, "rev-vdW-DF2": 5.7, "RPBE": 6.2}, "spread_in_decades": 0.3}, {"celsius": 300, "log10_per_second": {"r²SCAN+rVV10": 6.8, "rev-vdW-DF2": 7.1, "RPBE": 7.5}, "spread_in_decades": 0.3}, {"celsius": 400, "log10_per_second": {"r²SCAN+rVV10": 7.8, "rev-vdW-DF2": 8.1, "RPBE": 8.4}, "spread_in_decades": 0.3}]}]}, "notes": ["A separate search over sites and conformers found no product of this equation alone that lies more than 0.05 eV below this path's."], "states": {"about": "All of these are r²SCAN+rVV10's, unless a key names another method. An atom's number is its place in the cell, and a bonded neighbour is any atom within about 1.3 times the sum of the covalent radii, which at a saddle can be a mere contact. Energies count from the surface before the step, with any arriving gas far away. An imaginary wavenumber is from DFT's curvature along a direction that the optimiser's model gave, so its size is a lower limit. Stiff vibrations are the harmonic ones above 1300 cm⁻¹, of the atoms around the reacting bonds alone. A d band's centre is taken from 10 eV below the Fermi level to 5 eV above. The dipole is the whole cell's, and is positive where its positive end is on top.", "in_order": [{"state": "the surface before the step", "is": "a minimum", "energy_eV": 0.0, "lengths_Å": {"C65–H69": 1.09, "H69–Ru54": 3.52, "O66–Ru50": 2.14, "O66–Ru54": 2.14, "O66–Ru55": 2.14}, "stiff_vibrations_per_cm": [1448, 1473, 1474, 3008, 3100, 3101], "bonded_neighbours_Å": {"Ru50": "O66 2.14, 9 Ru at 2.59 to 2.74", "Ru54": "O66 2.14, 9 Ru at 2.59 to 2.74", "Ru55": "O66 2.14, 9 Ru at 2.59 to 2.74", "C65": "H69 1.09, H68 1.09, H67 1.09, O66 1.43", "O66": "C65 1.43, Ru50 2.14, Ru54 2.14, Ru55 2.14", "H69": "C65 1.09"}, "bader_charges_e": {"Ru50": 0.12, "Ru54": 0.12, "Ru55": 0.12, "C65": 0.51, "O66": -1.1, "H69": 0.03}, "work_function_eV": 4.55, "d_band_centres_from_the_fermi_level_eV": {"Ru50": -1.71, "Ru54": -1.71, "Ru55": -1.71}, "dipole_e_Å": 0.35}, {"state": "the path's start", "is": "a minimum", "energy_eV": 0.03, "lengths_Å": {"C65–H69": 1.09, "H69–Ru54": 3.94, "O66–Ru50": 2.16, "O66–Ru54": 3.51, "O66–Ru55": 2.16}, "other_bonds_since_the_reactants": "Ru51–O66 formed"}, {"state": "the saddle", "is": "a saddle", "energy_eV": 0.71, "lengths_Å": {"C65–H69": 1.49, "H69–Ru54": 1.64, "O66–Ru50": 2.13, "O66–Ru54": 2.75, "O66–Ru55": 2.14}, "imaginary_wavenumber_per_cm": 817, "stiff_vibrations_per_cm": [1452, 1995, 2998, 3076], "bonded_neighbours_Å": {"Ru50": "O66 2.13, 9 Ru at 2.59 to 2.75", "Ru54": "H69 1.64, C65 2.28, 9 Ru at 2.63 to 2.74", "Ru55": "O66 2.14, 9 Ru at 2.59 to 2.76", "C65": "H68 1.09, H67 1.09, O66 1.40, Ru54 2.28", "O66": "C65 1.40, Ru50 2.13, Ru55 2.14", "H69": "Ru54 1.64"}, "bader_charges_e": {"Ru50": 0.15, "Ru54": 0.05, "Ru55": 0.15, "C65": 0.43, "O66": -1.03, "H69": -0.04}, "work_function_eV": 4.76, "dipole_e_Å": 0.23}, {"state": "the path's end", "is": "a minimum", "energy_eV": -0.04, "lengths_Å": {"C65–H69": 2.63, "H69–Ru54": 1.82, "O66–Ru50": 2.12, "O66–Ru54": 2.8, "O66–Ru55": 2.12}, "stiff_vibrations_per_cm": [1450, 2968, 3045], "bonded_neighbours_Å": {"Ru50": "O66 2.12, 9 Ru at 2.58 to 2.76", "Ru54": "H69 1.82, C65 2.12, 9 Ru at 2.65 to 2.74", "Ru55": "O66 2.12, 9 Ru at 2.58 to 2.76", "C65": "H67 1.10, H68 1.10, O66 1.40, Ru54 2.12", "O66": "C65 1.40, Ru50 2.12, Ru55 2.12", "H69": "Ru54 1.82, Ru53 1.92, Ru58 1.92"}, "bader_charges_e": {"Ru50": 0.17, "Ru54": 0.17, "Ru55": 0.17, "C65": 0.37, "O66": -1.03, "H69": -0.27}, "work_function_eV": 4.96, "dipole_e_Å": 0.12, "other_bonds_since_the_reactants": "Ru53–H69, Ru54–C65 and Ru58–H69 formed"}]}, "structures": {"about": "Positions in Å of the reacting groups and the atoms that hold them, with the vacuum along +z. The slab is periodic in its plane, so two bonded atoms may be printed a cell apart. The minima and saddles are r²SCAN+rVV10's.", "the path's start": "Ru50 0.00 3.14 12.32; Ru51 -1.33 5.44 12.32; Ru53 4.04 0.78 12.31; Ru54 2.73 3.10 12.30; Ru55 1.32 5.44 12.32; Ru58 5.39 3.11 12.30; C65 0.00 4.67 15.27; O66 0.00 4.67 13.84; H67 0.00 5.71 15.62; H68 -0.89 4.16 15.62; H69 0.89 4.16 15.62", "the saddle": "Ru50 0.01 3.15 12.34; Ru51 -1.39 5.47 12.29; Ru53 4.05 0.75 12.30; Ru54 2.73 3.09 12.39; Ru55 1.32 5.43 12.34; Ru58 5.42 3.12 12.30; C65 1.94 3.54 14.48; O66 0.80 4.20 14.01; H67 2.48 4.21 15.16; H68 1.68 2.60 14.96; H69 3.28 3.18 13.93", "the path's end": "Ru50 -0.02 3.15 12.34; Ru51 -1.39 5.48 12.29; Ru53 4.05 0.75 12.31; Ru54 2.71 3.11 12.40; Ru55 1.31 5.45 12.34; Ru58 5.42 3.13 12.31; C65 1.91 3.58 14.31; O66 0.72 4.25 14.00; H67 2.60 4.22 14.86; H68 1.70 2.65 14.86; H69 4.04 2.34 13.39"}, "run_times": ["search for the lowest product with the learned potential PET-MAD and D3(BJ), 2 runs (69 to 70 atoms): 172 to 194 s each on 16 vCPUs (Intel Xeon).", "first guesses at the step's saddles with the learned potential PET-MAD and D3(BJ), 2 runs (69 to 70 atoms): 162 to 203 s each on 16 vCPUs (AMD EPYC, Intel Xeon).", "relaxations with a learned potential, and not DFT, 2 runs (69 atoms): 19 to 37 s each on one shared H100.", "checks of the proposed structures with the learned potential PET-MAD and D3(BJ), 3 runs (69 to 70 atoms): 14 to 54 s each on 8 vCPUs (AMD EPYC).", "r²SCAN+rVV10 relaxation in our DFT code, with the learned potential PET-MAD choosing the steps, 10 runs (64 to 69 atoms): 93 to 861 s each on 16 vCPUs (AMD EPYC, Intel Xeon).", "r²SCAN+rVV10 single point in our DFT code, with a search for lower electronic states, 13 runs (64 to 69 atoms): 446 to 1,139 s each on 16 vCPUs (AMD EPYC, Intel Xeon).", "r²SCAN+rVV10 relaxation of a molecule in our DFT code, with the learned potential PET-MAD choosing the steps (6 atoms): 16 s on 8 vCPUs (AMD EPYC).", "r²SCAN+rVV10 single point of a molecule in our DFT code, with a search for lower electronic states (6 atoms): 18 s on 8 vCPUs (AMD EPYC).", "search for the step's paths with the learned potential PET-MAD and D3(BJ) (69 atoms): 647 s on 16 vCPUs (Intel Xeon).", "searches for saddles and their ends with a learned potential, and not DFT, 3 runs (69 atoms): 3 to 47 s each on one shared H100.", "turning groups about their bonds, with no energies: 3 s on 4 vCPUs (Intel Xeon).", "r²SCAN+rVV10 search for saddles and their ends in our DFT code, with the learned potential PET-MAD choosing the steps (69 atoms): 2,818 s on 16 vCPUs (Intel Xeon).", "rev-vdW-DF2 single point in our DFT code, with a search for lower electronic states (69 atoms): 252 s on 16 vCPUs (AMD EPYC).", "RPBE single point in our DFT code, with a search for lower electronic states (69 atoms): 332 s on 16 vCPUs (Intel Xeon).", "rev-vdW-DF2 single points on 2 structures in our DFT code, with a search for lower electronic states (69 atoms): 1,362 s on 16 vCPUs (Intel Xeon).", "RPBE single points on 2 structures in our DFT code, with a search for lower electronic states (69 atoms): 522 s on 16 vCPUs (AMD EPYC).", "r²SCAN+rVV10 force constants by finite differences in our DFT code, 3 runs (69 atoms): 1,214 to 2,281 s each on 16 vCPUs (AMD EPYC, Intel Xeon)."]}